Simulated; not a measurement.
{"formula": "Tm2O2(CN2)", "space_group": "P-3m1", "property": "dielectric response", "method": {"name": "r²SCAN perturbation theory, at 0 K", "program": "our DFT code", "known_error": "In our tests against measurements, in r²SCAN, electronic permittivities of main-group and closed-shell compounds were typically 4% too high (65 crystals), and static ones under 20 were 4% off (85, mostly measured at room temperature); in oxides with 4f in the core, three electronic ones were within 7% and four static ones under 30 were 1 to 22% off."}, "notes": ["The indices and the reflectance, at normal incidence, hold well below the gap and above the vibrations, and the polarisability is by Clausius and Mossotti's relation. A single permittivity is a mean over directions, and the single index and the reflectance follow from the mean electronic permittivity. The principal indices are listed lowest first, and the birefringence is their spread.", "Tensors have x along a and y in the plane of a and b, and a Born tensor is that of the atom at its site's listed position, with a row for each direction of the field.", "The listed frequencies are harmonic, at Γ and transverse, with each degenerate set given once. Stability away from Γ wasn't calculated.", "The remaining notes are on the crystal's structure and ground state.", "Tm is calculated as trivalent, with its 4f electrons held in the core, so their moment and levels are left out. Its PAW file is pslibrary's, regenerated with an added f projector that was set by agreement with VASP.", "Tm's empty 4f level may really lie below the conduction band, and narrow the gap.", "The gap in r²SCAN is usually too narrow, unless a real 4f level lies inside it."], "values": {"static_permittivity": 10.7, "electronic_permittivity": 3.79, "ionic_permittivity": 6.96, "refractive_index": 1.95, "principal_refractive_indices": [1.843, 1.843, 2.138], "birefringence": 0.294, "reflectance_below_the_gap": 0.103, "electronic_polarisability_Å3_per_formula_unit": 10.6, "static_permittivity_tensor": [[9.85, 0, 0], [0, 9.85, 0], [0, 0, 12.5]], "electronic_permittivity_tensor": [[3.4, 0, 0], [0, 3.4, 0], [0, 0, 4.57]], "born_charges_e": [{"site": "Tm", "mean": 3.8, "tensor": [[3.72, 0, 0], [0, 3.72, 0], [0, 0, 3.98]]}, {"site": "C", "mean": 1.52, "tensor": [[-0.11, 0, 0], [0, -0.11, 0], [0, 0, 4.79]]}, {"site": "O", "mean": -2.53, "tensor": [[-2.46, 0, 0], [0, -2.46, 0], [0, 0, -2.67]]}, {"site": "N", "mean": -2.03, "tensor": [[-1.2, 0, 0], [0, -1.2, 0], [0, 0, -3.69]]}], "infrared_active_frequencies_cm-1": [196, 263, 446, 461, 655, 2145], "permittivity_that_each_adds": [2.89, 1.89, 1.36, 0.63, 0.04, 0.13], "other_optical_frequencies_cm-1": [97, 191, 217, 506, 513, 1333], "highest_polar_longitudinal_frequency_cm-1": 2240}, "structure": {"cell": {"a": 3.628, "c": 8.085}, "sites": [["Tm", "2d", "1/3", "2/3", 0.3242], ["C", "1a", 0, 0, 0], ["O", "2d", "1/3", "2/3", 0.6024], ["N", "2c", 0, 0, 0.1517]], "relaxed_in": "r²SCAN", "starting_structure": "a calculated one from the Materials Project"}, "ground_state": {"method": "r²SCAN", "program": "our DFT code", "energy_above_hull_meV_per_atom": 0, "magnetic_order_without_4f_moments": "none"}, "notes_on_the_results": {"notes": ["Of the 6.96 that the ions add to the mean permittivity, 2.89 comes from the vibration at 196 cm⁻¹ (kinetic energy 59% N, 29% C and 12% Tm), 1.89 from that at 263 cm⁻¹ (56% N, 21% C and 15% Tm) and 1.36 from that at 446 cm⁻¹ (92% O). The polar vibrations' mean frequency, weighted by what each adds and taken over inverse squares, is 249 cm⁻¹.", "The lowest optical vibration's kinetic energy is 91% Tm, and the highest one's 71% C and 29% N.", "The structure's symmetry forbids piezoelectricity.", "The remaining notes are on the crystal's structure and ground state.", "An estimate puts this formula's other structure higher. It rests on a stored DFT result in VASP's r²SCAN, shifted by a fit to the scale of our DFT code's r²SCAN. Only the shift depends on a structure that a learned potential relaxed."]}, "run_times": {"this_property": ["Our DFT code, r²SCAN DFPT Γ-point phonons, permittivity and Born charges with their ground state (7 atoms, 144 k-points, 192-point k-mesh for the field's response in a reduced basis, 896-point k-mesh for the sum of the electric susceptibility): 65 s on 16 vCPUs (AMD EPYC)."]}}